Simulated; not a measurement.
{"material": "amorphous ZrO₂", "defect": "Re in place of Zr", "method": "These results are calculated by density functional theory, in the hybrid HSE06 unless a key names another functional. The film is modelled by 6 periodic cells, with no surface, which were chosen from 12 for a low energy and a wide gap. First the learned potential PET-MAD-S 1.6 quenched them from the melt at about 70 K/ps, with springs to keep hot anions from pairing. r²SCAN then aged each by keeping whichever of over 100 local disturbances lowered it, and r²SCAN+rVV10 relaxed it to zero stress. Plain r²SCAN then relaxed its atoms once more. Each site is a random Zr atom of a cell. The film only relaxes about the defect, and isn't melted or annealed with it, so an impurity that was there during growth may be bonded otherwise. Our plane-wave PAW DFT code relaxed each charge at fixed volume and spin, first in r²SCAN (500 eV) from distorted starts and from the neighbouring charges' structures, and then in HSE06 (450 eV) from the best of those, at Γ. Spin–orbit coupling and zero-point motion are left out. Charged cells have Kumagai and Oba's correction, and vertical levels that of Gake et al., both in our own code, with the film's dielectric constants from perturbation theory in r²SCAN, at Γ in one to three of its cells.", "known_error": "In our tests, mostly on vacancies, H and main-group guests in oxides and nitrides, a site's thermodynamic level in HSE06 moved by 0.05 eV in VASP at the same structures (root mean square), by 0.2 in a cell four times as large, and by 0.2 with 60% more starts, which moved a mean of six sites by 0.1. Most hardly moved, and a few by 1 eV or more. Those starts moved HSE06's vertical levels by 0.4 eV, and formation energies in both HSE06 and r²SCAN by 0.2, apart from two sites in Si₃N₄. Where we compared them, HSE06's gaps of such cells lay from about 1.5 eV under measured ones (SiO₂ and AlN) to about 1 over (Nb₂O₅), so whether a level near an edge is in a real film's gap isn't settled.", "check_against_measurements": "In HSE06, eleven vertical levels in amorphous oxides were 0.9 eV from measured absorption, photoemission and detrapping energies (root mean square), which misses our bar of 0.6, though an absorption also has the attraction that these leave out. The error in a change was 1.2 eV, against 2.1 for predicting none. HSE06's thermodynamic levels in two silicate glasses failed against redox potentials in melts: under 80% of pairs were in order, and changes were worse than predicting none. A melt compensates each charge and these cells don't, and the errors follow the defect's charge, by about 1 eV for each unit.", "definitions": "A level is the Fermi level at which two relaxed charges are equal in energy, whatever barrier lies between them. A vertical level keeps the atoms of its first charge, and has no attraction between electron and hole. Each method's edges are its own highest filled and lowest empty levels of the same cell with nothing added. They can be tail states, and they and the film's own traps can lie on the miscoordinated atoms that a fast quench leaves. U is the level at which a charge gains an electron less that at which it loses one. It is given only at sites where every carrier is on or beside the defect, and the spin on the Re changes in both steps with no bond between anions made or broken, so its mean needn't be the difference of the mean levels. A carrier counts as spread if under about half of it lies in a sphere of 15 atoms' volume. So small a cell can't hold a shallow, hydrogen-like state. A state with no unpaired electron is spin-restricted. Each method has its own state of each charge, which is the lowest that it found, except that one with a spread carrier has to be 0.7 eV lower to count, and one with a carrier trapped elsewhere 0.5 eV. Charges that weren't tried can be lower, as the film itself can trap further carriers. A bond is any contact within 0.45 Å of the covalent radii's sum that no third atom bridges at over 80°. Formation energies have the Fermi level at the method's own valence edge, and exchange atoms with hcp Re and ω-Zr. They leave out what the glass itself gained, where undoing the defect shows a gain. If the Re held all the change, its formal valence would be the charge plus 4. An atom's spin or share is that in its Voronoi cell.", "charges_tried": ["+3", "+2", "+1", "0", "−1"], "site": "1 of 6", "place_angstrom": [9.77, 7.43, 2.54], "bonds_of_the_Zr_that_was_there_in_r2scan": "O at 2.10, O at 2.11, O at 2.12, O at 2.21, O at 2.24, O at 2.30, O at 2.67 Å", "the_host_cells_atoms_by_number_of_bonds_in_r2scan": {"O": {"2": 1, "3": 48, "4": 23}, "Zr": {"5": 1, "6": 12, "7": 23}}, "structure_before_relaxing_made_from_the_r2scan_host": {"lattice_angstrom": [[10.781, -0.243, 0.271], [-0.239, 11.402, 0.036], [0.272, 0.034, 10.858]], "positions_angstrom": {"O1": [11.08, 0.84, 10.55], "O2": [0.97, 1.37, 7.25], "O3": [10.12, 6.13, 8.56], "O4": [5.57, 4.63, 1.1], "O5": [1.54, 9.35, 1.35], "O6": [9.0, 8.12, 9.72], "O7": [5.75, 11.24, 7.45], "O8": [2.54, 5.81, 5.42], "O9": [9.94, 6.13, 0.72], "O10": [10.01, 3.56, 1.99], "O11": [0.52, 10.02, 9.43], "O12": [8.1, 4.27, 5.64], "O13": [11.04, 8.69, 3.85], "O14": [5.45, 4.95, 3.89], "O15": [10.36, 9.97, 7.36], "O16": [4.99, 7.62, 0.93], "O17": [-0.52, 7.84, 6.15], "O18": [5.62, 1.86, 1.36], "O19": [8.41, 4.07, 10.84], "O20": [6.07, 11.73, 3.92], "O21": [2.15, 5.17, 8.2], "O22": [10.06, 2.67, 4.63], "O23": [7.68, 6.67, 6.72], "O24": [0.89, 3.88, 10.21], "O25": [4.41, 1.62, 6.08], "O26": [2.54, 5.73, 0.32], "O27": [3.29, 10.88, 4.7], "O28": [9.12, -0.2, 4.6], "O29": [1.23, 0.35, 2.14], "O30": [2.76, -0.11, 10.47], "O31": [3.28, 3.02, 0.6], "O32": [5.83, 7.79, 3.59], "O33": [5.27, 1.02, 9.83], "O34": [-0.43, 5.56, 4.37], "O35": [0.93, 6.89, 2.11], "O36": [8.14, 5.87, 2.97], "O37": [4.39, 6.22, 8.71], "O38": [1.71, 8.08, 8.19], "O39": [9.53, 9.22, 1.45], "O40": [6.79, 6.54, 9.44], "O41": [3.18, 8.34, 5.77], "O42": [7.19, 1.91, 5.92], "O43": [7.02, 2.24, 8.62], "O44": [8.09, 4.61, 8.17], "O45": [1.83, 4.36, 2.76], "O46": [7.95, 9.43, 6.35], "O47": [5.34, 3.95, 9.29], "O48": [3.11, 2.7, 8.68], "O49": [8.62, 0.52, 7.54], "O50": [9.14, 12.41, 2.06], "O51": [3.34, 8.42, 10.37], "O52": [5.46, 3.86, 6.73], "O53": [7.6, 7.27, 0.99], "O54": [1.35, 13.51, 4.16], "O55": [4.26, 8.84, 8.1], "O56": [7.71, 1.47, 0.09], "O57": [8.6, 8.17, 4.15], "O58": [2.2, 3.26, 6.22], "O59": [4.01, -0.4, 2.04], "O60": [6.9, -1.09, 1.78], "O61": [2.76, 11.06, 7.49], "O62": [4.19, 2.66, 3.62], "O63": [8.66, 10.75, 9.94], "O64": [9.89, 2.33, 8.91], "O65": [3.8, 6.16, 2.57], "O66": [6.35, 9.64, 9.93], "O67": [5.17, 6.74, 6.21], "O68": [7.3, 2.79, 3.3], "O69": [0.91, -0.24, 4.74], "O70": [3.38, 8.62, 3.16], "O71": [10.54, 3.9, 6.92], "O72": [5.75, 9.67, 5.21], "Zr73": [6.19, 6.28, 2.16], "Zr74": [4.95, 2.17, 7.93], "Zr75": [7.76, 9.18, 0.33], "Zr76": [7.16, 0.15, 9.12], "Zr77": [3.02, 6.83, 7.28], "Zr78": [8.75, 6.02, 10.06], "Zr79": [0.27, 10.77, 0.55], "Zr80": [10.62, 0.96, 3.77], "Zr81": [2.57, 9.82, 9.11], "Zr82": [2.13, -1.22, 3.24], "Zr83": [5.73, 3.05, 4.8], "Zr84": [5.13, 9.99, 3.16], "Zr85": [10.4, 0.12, 8.64], "Zr86": [6.22, 5.5, 7.68], "Zr87": [3.86, 4.08, 2.33], "Zr88": [1.07, 3.33, 8.03], "Zr89": [9.64, 2.4, 0.26], "Zr90": [5.27, 7.92, 9.79], "Zr91": [7.38, -0.11, 5.74], "Zr92": [3.96, 6.89, 4.46], "Zr93": [7.01, 7.96, 5.35], "Zr94": [8.51, 2.8, 7.26], "Zr95": [2.76, 7.63, 1.37], "Zr96": [10.51, 8.19, 8.39], "Zr97": [3.4, 4.5, 9.7], "Zr98": [1.14, 4.1, 4.72], "Zr99": [0.68, 5.1, 1.08], "Zr100": [4.07, 1.07, 11.47], "Zr101": [4.12, 10.05, 6.43], "Zr102": [8.82, 4.11, 3.72], "Zr103": [6.63, 3.13, 10.69], "Zr104": [2.4, 1.22, 5.74], "Zr105": [7.3, 1.0, 2.21], "Zr106": [9.49, 5.68, 6.56], "Zr107": [9.9, 9.42, 5.4], "Re108": [9.77, 7.43, 2.54]}}, "gap_in_hse06_ev": 5.28, "gap_in_r2scan_ev": 4.11, "levels": [{"charges": "+3/+2", "above_valence_edge_in_hse06_ev": 1.64, "below_conduction_edge_in_hse06_ev": 3.64, "above_valence_edge_in_r2scan_ev": 1.09}, {"charges": "+2/+1", "above_valence_edge_in_hse06_ev": 2.42, "below_conduction_edge_in_hse06_ev": 2.86, "above_valence_edge_in_r2scan_ev": 1.8}, {"charges": "+1/0", "above_valence_edge_in_hse06_ev": 3.13, "below_conduction_edge_in_hse06_ev": 2.15, "above_valence_edge_in_r2scan_ev": 2.48}, {"charges": "0/−1", "above_valence_edge_in_hse06_ev": 3.86, "below_conduction_edge_in_hse06_ev": 1.42, "above_valence_edge_in_r2scan_ev": 3.16}], "vertical_levels": [{"from_charge": "+3", "to_charge": "+2", "above_valence_edge_in_hse06_ev": 2.68, "below_conduction_edge_in_hse06_ev": 2.6}, {"from_charge": "+2", "to_charge": "+3", "above_valence_edge_in_hse06_ev": 0.7, "below_conduction_edge_in_hse06_ev": 4.58}, {"from_charge": "+2", "to_charge": "+1", "above_valence_edge_in_hse06_ev": 3.56, "below_conduction_edge_in_hse06_ev": 1.72}, {"from_charge": "+1", "to_charge": "+2", "above_valence_edge_in_hse06_ev": 1.35, "below_conduction_edge_in_hse06_ev": 3.93}, {"from_charge": "+1", "to_charge": "0", "above_valence_edge_in_hse06_ev": 4.32, "below_conduction_edge_in_hse06_ev": 0.96}, {"from_charge": "0", "to_charge": "+1", "above_valence_edge_in_hse06_ev": 1.98, "below_conduction_edge_in_hse06_ev": 3.3}, {"from_charge": "0", "to_charge": "−1", "above_valence_edge_in_hse06_ev": 5.27, "below_conduction_edge_in_hse06_ev": 0.01}, {"from_charge": "−1", "to_charge": "0", "above_valence_edge_in_hse06_ev": 1.92, "below_conduction_edge_in_hse06_ev": 3.36}], "u_by_charge_in_hse06_ev": {"+2": 0.78, "+1": 0.71, "0": 0.74}, "states_in_hse06": [{"charge": "+3", "unpaired_electrons": 0, "lowest_of_the_charges_tried_at_fermi_levels": "below 1.64 eV", "formation_energy_in_r2scan_ev": 2.67, "correction_included_in_hse06_ev": 0.81, "bonds_of_the_added_Re": "O at 1.77, O at 1.78, O at 1.89, O at 1.89, O at 1.93, O at 1.94 Å", "unpaired_electrons_tried_in_either_method": [0], "starts": {"HSE06": 1, "r²SCAN": 8}, "largest_force_ev_per_angstrom": 0.042, "relaxed_positions_of_atoms_that_moved_over_0.15_angstrom": {"O1": [11.09, 1.0, 10.5], "O4": [5.56, 4.47, 1.21], "O5": [1.24, 9.15, 1.33], "O7": [5.95, 10.9, 7.35], "O8": [2.37, 5.82, 5.4], "O9": [10.1, 6.65, 1.23], "O10": [9.84, 3.85, 1.94], "O12": [8.13, 4.13, 5.69], "O13": [11.37, 8.76, 3.92], "O14": [5.1, 4.77, 4.04], "O16": [4.94, 7.52, 0.78], "O18": [5.7, 1.69, 1.23], "O19": [8.39, 4.24, 10.78], "O20": [6.27, 11.63, 3.91], "O22": [10.1, 2.74, 4.44], "O23": [7.55, 6.59, 6.36], "O24": [0.91, 4.0, 10.37], "O26": [2.4, 5.86, 0.3], "O27": [3.6, 10.83, 4.62], "O28": [9.39, -0.15, 4.71], "O32": [5.77, 7.79, 3.43], "O33": [5.16, 0.84, 9.68], "O35": [1.15, 6.95, 2.42], "O36": [7.6, 5.92, 3.47], "O39": [9.65, 9.32, 1.44], "O40": [6.77, 6.74, 9.11], "O46": [8.2, 9.22, 5.72], "O50": [9.3, 12.48, 2.05], "O51": [3.39, 8.67, 10.43], "O53": [7.45, 7.09, 0.79], "O56": [7.84, 1.65, 0.17], "O57": [9.17, 7.91, 3.51], "O61": [2.86, 11.0, 7.37], "O62": [4.3, 2.39, 3.52], "O67": [4.9, 6.55, 6.21], "O69": [1.19, -0.23, 4.78], "O72": [5.89, 9.47, 5.13], "Zr74": [4.88, 2.26, 8.03], "Zr78": [8.5, 6.08, 9.86], "Zr79": [0.29, 11.04, 0.47], "Zr82": [2.41, -1.07, 3.26], "Zr83": [5.71, 2.89, 4.82], "Zr86": [6.11, 5.53, 7.52], "Zr87": [3.86, 3.95, 2.45], "Zr89": [9.66, 2.58, 0.26], "Zr91": [7.5, -0.24, 5.66], "Zr92": [3.85, 6.76, 4.44], "Zr93": [7.31, 7.69, 4.77], "Zr95": [2.93, 7.63, 1.31], "Zr99": [0.72, 5.15, 1.29], "Zr101": [4.26, 9.89, 6.36], "Zr107": [10.17, 9.47, 5.49], "Re108": [10.53, 7.94, 2.39]}}, {"charge": "+2", "unpaired_electrons": 1, "carriers": "on or beside the defect", "lowest_of_the_charges_tried_at_fermi_levels": "above 1.64 eV and below 2.42 eV", "formation_energy_in_r2scan_ev": 3.76, "correction_included_in_hse06_ev": 0.36, "bonds_of_the_added_Re": "O at 1.79, O at 1.91, O at 1.93, O at 1.93, O at 1.96, O at 1.97 Å", "atoms_with_most_spin": [{"atom": "Re108", "spin": 0.71}], "unpaired_electrons_tried_in_either_method": [1], "starts": {"HSE06": 1, "r²SCAN": 13}, "largest_force_ev_per_angstrom": 0.017, "relaxed_positions_of_atoms_that_moved_over_0.15_angstrom": {"O1": [11.08, 1.0, 10.48], "O4": [5.58, 4.49, 1.21], "O5": [1.25, 9.19, 1.38], "O7": [5.93, 10.94, 7.36], "O8": [2.38, 5.82, 5.39], "O9": [10.09, 6.64, 1.33], "O10": [9.86, 3.83, 1.94], "O12": [8.14, 4.12, 5.68], "O13": [11.44, 8.68, 4.0], "O14": [5.14, 4.77, 4.04], "O16": [4.94, 7.52, 0.79], "O18": [5.7, 1.7, 1.23], "O19": [8.39, 4.25, 10.77], "O20": [6.24, 11.66, 3.91], "O22": [10.1, 2.74, 4.44], "O23": [7.56, 6.58, 6.32], "O24": [0.9, 4.01, 10.35], "O26": [2.43, 5.84, 0.31], "O27": [3.54, 10.86, 4.65], "O28": [9.34, -0.16, 4.66], "O32": [5.81, 7.8, 3.43], "O33": [5.16, 0.85, 9.69], "O35": [1.23, 6.91, 2.4], "O36": [7.66, 5.95, 3.43], "O40": [6.77, 6.74, 9.09], "O46": [8.15, 9.26, 5.9], "O50": [9.31, 12.47, 2.04], "O51": [3.37, 8.66, 10.44], "O53": [7.45, 7.1, 0.77], "O56": [7.84, 1.66, 0.18], "O57": [9.14, 8.2, 3.69], "O62": [4.3, 2.41, 3.53], "O67": [4.89, 6.55, 6.23], "O69": [1.13, -0.23, 4.77], "O72": [5.88, 9.51, 5.12], "Zr78": [8.5, 6.08, 9.84], "Zr79": [0.24, 11.04, 0.49], "Zr82": [2.38, -1.08, 3.27], "Zr83": [5.72, 2.89, 4.82], "Zr86": [6.12, 5.55, 7.5], "Zr87": [3.88, 3.96, 2.45], "Zr89": [9.67, 2.59, 0.25], "Zr91": [7.49, -0.23, 5.67], "Zr93": [7.38, 7.76, 4.75], "Zr95": [2.92, 7.63, 1.34], "Zr99": [0.73, 5.17, 1.31], "Zr101": [4.25, 9.91, 6.37], "Zr107": [10.12, 9.45, 5.44], "Re108": [10.56, 7.98, 2.43]}}, {"charge": "+1", "unpaired_electrons": 2, "carriers": "on or beside the defect", "lowest_of_the_charges_tried_at_fermi_levels": "above 2.42 eV and below 3.13 eV", "formation_energy_in_r2scan_ev": 5.56, "correction_included_in_hse06_ev": 0.1, "bonds_of_the_added_Re": "O at 1.92, O at 1.92, O at 1.93, O at 1.97, O at 2.02, O at 2.08 Å", "atoms_with_most_spin": [{"atom": "Re108", "spin": 1.44}, {"atom": "O9", "spin": 0.11, "from_the_added_atom_angstrom": 1.9, "bonds": "Re at 1.93, Zr at 2.12, Zr at 2.77 Å"}], "unpaired_electrons_tried_in_either_method": [0, 2], "starts": {"HSE06": 1, "r²SCAN": 15}, "largest_force_ev_per_angstrom": 0.019, "relaxed_positions_of_atoms_that_moved_over_0.15_angstrom": {"O4": [5.56, 4.5, 1.2], "O5": [1.26, 9.14, 1.35], "O7": [5.93, 10.95, 7.35], "O9": [10.15, 6.57, 1.07], "O10": [9.87, 3.8, 1.95], "O13": [11.43, 8.76, 4.0], "O14": [5.11, 4.79, 4.04], "O16": [4.95, 7.54, 0.81], "O18": [5.69, 1.72, 1.23], "O19": [8.4, 4.24, 10.8], "O20": [6.24, 11.67, 3.91], "O22": [10.1, 2.74, 4.47], "O23": [7.57, 6.59, 6.33], "O27": [3.55, 10.85, 4.64], "O28": [9.34, -0.16, 4.65], "O33": [5.17, 0.86, 9.68], "O35": [1.2, 6.87, 2.41], "O36": [7.65, 5.92, 3.42], "O39": [9.56, 9.41, 1.41], "O40": [6.8, 6.7, 9.16], "O46": [8.15, 9.26, 5.89], "O50": [9.26, 12.51, 2.07], "O51": [3.39, 8.63, 10.42], "O53": [7.46, 7.13, 0.8], "O56": [7.83, 1.64, 0.17], "O57": [9.12, 8.15, 3.67], "O61": [2.87, 11.01, 7.38], "O62": [4.29, 2.43, 3.52], "O67": [4.91, 6.54, 6.24], "O69": [1.13, -0.18, 4.79], "O72": [5.89, 9.52, 5.12], "Zr78": [8.57, 6.11, 9.92], "Zr79": [0.25, 10.96, 0.49], "Zr82": [2.36, -1.08, 3.27], "Zr86": [6.15, 5.54, 7.53], "Zr87": [3.84, 3.97, 2.43], "Zr91": [7.49, -0.23, 5.67], "Zr93": [7.4, 7.76, 4.75], "Zr99": [0.68, 5.2, 1.22], "Zr101": [4.26, 9.91, 6.37], "Zr107": [10.13, 9.45, 5.42], "Re108": [10.55, 7.88, 2.42]}}, {"charge": "0", "unpaired_electrons": 3, "carriers": "on or beside the defect", "lowest_of_the_charges_tried_at_fermi_levels": "above 3.13 eV and below 3.86 eV", "formation_energy_in_r2scan_ev": 8.05, "bonds_of_the_added_Re": "O at 1.96, O at 1.96, O at 2.04, O at 2.08, O at 2.08, O at 2.15 Å", "atoms_with_most_spin": [{"atom": "Re108", "spin": 2.25}, {"atom": "O35", "spin": 0.12, "from_the_added_atom_angstrom": 2.0, "bonds": "Re at 1.96, Zr at 2.06, Zr at 2.15 Å"}, {"atom": "O9", "spin": 0.11, "from_the_added_atom_angstrom": 2.1, "bonds": "Zr at 2.08, Re at 2.15, Zr at 2.25 Å"}, {"atom": "O39", "spin": 0.11, "from_the_added_atom_angstrom": 2.1, "bonds": "Zr at 2.06, Zr at 2.07, Re at 2.08 Å"}], "other_minima": [{"uncorrected_energy_over_this_in_hse06_ev": 0.26, "unpaired_electrons": 3}], "unpaired_electrons_tried_in_either_method": [1, 3], "starts": {"HSE06": 2, "r²SCAN": 17}, "largest_force_ev_per_angstrom": 0.018, "relaxed_positions_of_atoms_that_moved_over_0.15_angstrom": {"O5": [1.28, 9.12, 1.23], "O7": [5.89, 10.97, 7.35], "O9": [10.08, 6.47, 0.83], "O10": [9.89, 3.79, 1.96], "O13": [11.32, 8.82, 3.89], "O14": [5.09, 4.83, 4.04], "O18": [5.67, 1.77, 1.21], "O19": [8.42, 4.25, 10.82], "O23": [7.58, 6.58, 6.41], "O27": [3.51, 10.85, 4.64], "O28": [9.29, -0.18, 4.64], "O33": [5.16, 0.85, 9.67], "O35": [1.14, 6.86, 2.34], "O36": [7.61, 5.89, 3.42], "O39": [9.5, 9.51, 1.46], "O40": [6.85, 6.63, 9.28], "O46": [8.09, 9.28, 6.0], "O50": [9.21, 12.54, 2.1], "O51": [3.41, 8.58, 10.38], "O53": [7.47, 7.23, 0.9], "O56": [7.82, 1.67, 0.18], "O57": [8.98, 8.13, 3.8], "O61": [2.86, 10.99, 7.38], "O62": [4.27, 2.47, 3.52], "O67": [4.94, 6.54, 6.25], "O69": [1.1, -0.21, 4.78], "O72": [5.87, 9.54, 5.11], "Zr76": [7.09, 0.07, 9.02], "Zr78": [8.73, 6.19, 10.15], "Zr79": [0.28, 10.92, 0.48], "Zr82": [2.33, -1.07, 3.25], "Zr91": [7.47, -0.22, 5.67], "Zr92": [3.89, 6.75, 4.46], "Zr93": [7.33, 7.77, 4.82], "Zr99": [0.64, 5.24, 1.17], "Zr101": [4.24, 9.91, 6.36], "Re108": [10.48, 7.92, 2.37]}}, {"charge": "−1", "unpaired_electrons": 4, "carriers": "on or beside the defect", "lowest_of_the_charges_tried_at_fermi_levels": "above 3.86 eV", "formation_energy_in_r2scan_ev": 11.2, "correction_included_in_hse06_ev": 0.06, "bonds_of_the_added_Re": "O at 1.99, O at 2.00, O at 2.02, O at 2.15, O at 2.51 Å", "atoms_with_most_spin": [{"atom": "Re108", "spin": 3.13}, {"atom": "O35", "spin": 0.13, "from_the_added_atom_angstrom": 2.0, "bonds": "Re at 2.02, Zr at 2.05, Zr at 2.10 Å"}, {"atom": "O34", "spin": 0.12, "from_the_added_atom_angstrom": 2.5, "bonds": "Zr at 2.11, Zr at 2.15, Zr at 2.23, Re at 2.51 Å"}, {"atom": "O57", "spin": 0.12, "from_the_added_atom_angstrom": 2.0, "bonds": "Re at 1.99, Zr at 1.99, Zr at 2.19 Å"}], "other_minima": [{"uncorrected_energy_over_this_in_hse06_ev": 0.23, "unpaired_electrons": 2}, {"uncorrected_energy_over_this_in_hse06_ev": 0.44, "unpaired_electrons": 0}], "unpaired_electrons_tried_in_either_method": [0, 2, 4], "starts": {"HSE06": 3, "r²SCAN": 18}, "largest_force_ev_per_angstrom": 0.038, "relaxed_positions_of_atoms_that_moved_over_0.15_angstrom": {"O9": [10.07, 5.96, 0.3], "O13": [11.12, 8.65, 3.98], "O39": [9.43, 9.59, 1.38], "O40": [6.76, 6.63, 9.31], "O50": [9.11, 12.55, 2.14], "O53": [7.51, 7.18, 0.82], "Re108": [9.96, 7.24, 3.17]}}]}